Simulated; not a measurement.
{"formula": "Rb3Y2ScSe6", "space_group": "C2/m", "property": "Bader charges", "method": {"name": "r²SCAN+rVV10, with Bader's analysis of the density", "program": "our DFT code", "known_error": "In our tests on over 100 crystals, our DFT code's and VASP's mean charges of an element differed by 0.01 e in the median, and by about 0.3 e at most, in perchlorates, where our DFT code's match a calculation with all the electrons."}, "notes": ["A Bader charge is not an oxidation state: in a salt it's usually smaller, and in an alloy it also counts how the atoms share the space.", "Our own script averages the atoms' charges, and gives any maximum of the density on a bond between two like atoms of a non-metal or metalloid to those atoms.", "The remaining notes are on the crystal's structure and ground state.", "The gap in r²SCAN+rVV10 is typically 20 to 30% too narrow, by our tests."], "values": {"mean_charges_e": {"Rb": 0.78, "Y": 1.97, "Sc": 1.84, "Se": -1.36}, "mean_basin_volumes_Å3": {"Rb": 27.8, "Y": 15.3, "Sc": 11.2, "Se": 37.5}}, "structure": {"cell": {"a": 7.16, "b": 12.403, "c": 8.234, "beta": 106.86}, "sites": [["Rb", "2a", 0, 0, 0], ["Rb", "4g", 0, 0.3303, 0], ["Y", "4h", 0, 0.1664, 0.5], ["Sc", "2d", 0, 0.5, 0.5], ["Se", "4i", 0.2436, 0, 0.6952], ["Se", "8j", 0.2254, 0.3392, 0.6939]], "relaxed_in": "r²SCAN+rVV10", "starting_structure": "a calculated one from the Alexandria database"}, "ground_state": {"method": "r²SCAN+rVV10", "program": "our DFT code", "energy_above_hull_meV_per_atom": 6, "magnetic_order": "none"}, "run_times": {"this_property": ["Our DFT code, r²SCAN+rVV10 single point with Bader charges (12 atoms, 108 k-points): 14 s on 16 vCPUs (Intel Xeon)."]}}